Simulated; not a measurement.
{"formula": "Zr5Ga3", "space_group": "P6_3/mcm", "property": "relaxed structure and formation energy", "method": {"name": "r²SCAN", "program": "dft", "known_error": "On alloys and other crystals with few anions or none in our tests, it missed measured formation enthalpies by 0.05 eV per atom and volumes by 1.5% on average. Its competing phases and elements may have used one too. Put on one zero, their energies agreed within 0.13 meV per atom in nine of ten, but about one magnetic run in fifty ended in another state."}, "notes": ["A learned potential took the relaxation's first steps, and DFT finished it. No distortion of lower symmetry was looked for, except any that an order of spins or orbitals brings, so the crystal may be unstable against one.", "The hull is built from a list of measured and predicted phases of these elements, in the same method. Most of those were relaxed by a learned potential and then loosely by DFT, which in a few left the potential's cell as it was.", "In our tests the cohesive energies of 22 transition metals missed by 0.4 eV per atom on average, and a compound carries its elements' errors in proportion.", "The states at the Fermi level are averaged over about 0.1 eV.", "A label such as Zr1 counts that element's sites, in the structure's order.", "The formation energy is relative to ω-Zr (lower in r²SCAN than its usual form) and α-Ga."], "caution": "Some of these results are doubtful; see the notes after them.", "values": {"formation_energy_eV_per_atom": -0.582, "energy_above_hull_meV_per_atom": 4, "cohesive_energy_eV_per_atom": 5.2, "band_gap_eV": 0.0, "states_at_fermi_level_per_eV_per_atom": 0.63, "unenhanced_sommerfeld_coefficient_mJ_per_K2_per_mol_of_atoms": 1.49, "density_g_per_cm3": 6.76, "volume_Å3_per_atom": 20.44, "magnetic_order": "ferromagnetic", "kind_of_order_is_decided_in_this_method": true, "net_moment_μB_per_formula_unit": 1.19, "dimensions_of_bonding": 3, "is_polar": false, "nearest_neighbours_Å": {"Zr–Ga": 2.77}, "neighbours": {"Zr1": "6 Ga at 2.88 Å and 8 Zr (2 at 2.88 and 6 at 3.44 Å)", "Zr2": "5 Ga (2 at 2.77, 1 at 2.95 and 2 at 3.13 Å) and 10 Zr (2 at 3.40, 4 at 3.44 and 4 at 3.49 Å)", "Ga": "9 Zr at 2.77 to 3.13 Å"}, "shortest_distances_of_other_pairs_Å": {"Ga–Ga": 3.37}, "lowest_mixture_of_other_formulas": [{"formula": "Zr3Ga2", "space_group": "P4/mbm", "share_of_atoms": 0.625, "formation_energy_eV_per_atom": -0.619, "structure_is_from": "the Materials Project"}, {"formula": "Zr2Ga", "space_group": "I4/mcm", "share_of_atoms": 0.375, "formation_energy_eV_per_atom": -0.53, "structure_is_from": "the Materials Project"}], "energy_above_that_mixture_meV_per_atom": 4}, "measured": ["Measured: band gap 0 eV (D8_8 (Mn5Si3 type), a metal, no gap)."], "structure": {"cell": {"a": 8.091, "c": 5.768}, "sites": [["Zr", "4d", "1/3", "2/3", 0], ["Zr", "6g", 0.2429, 0, 0.25], ["Ga", "6g", 0.6079, 0, 0.25]], "relaxed_in": "r²SCAN", "before_relaxation": {"source": "a calculated one from the Materials Project", "space_group": "P6_3/mcm", "cell": {"a": 8.09, "c": 5.77}, "sites": [["Zr", "4d", "1/3", "2/3", 0], ["Zr", "6g", 0.2427, 0, 0.25], ["Ga", "6g", 0.6075, 0, 0.25]]}}, "notes_on_the_results": {"notes": ["Learned potentials relaxed some other structures of this formula and put them higher, and DFT didn't calculate them, so one may still be lower. The nearest is in space group I4/mcm, and is estimated to lie about 5 meV per atom higher.", "The relaxed crystal is itself among the listed phases, one from the Materials Project, and the Materials Project or the COD lists a sample in its space group.", "DFT often gives a metal weak moments that the real one lacks, so this one's may not be real."]}, "run_times": {"relaxation_and_ground_state": ["r²SCAN single point, 10 runs (16 atoms): from 11 s (175 k-points, light settings) to 69 s (175 k-points, spin-polarised, light settings) on 4 vCPUs (AMD EPYC), summing to 5.2 min.", "r²SCAN single point, 21 runs (spin-polarised): from 8 s (16 atoms, 200 k-points, light settings) to 2.6 min (32 atoms, 144 k-points, light settings) on 16 vCPUs (AMD EPYC), summing to 18 min.", "r²SCAN relaxation, 2 runs (16 atoms, 175 k-points, 5 steps): 9 s and 23 s (spin-polarised) on 16 vCPUs (AMD EPYC).", "r²SCAN single point (32 atoms, 100 k-points, spin-polarised, light settings): 90 s on 16 vCPUs (AMD EPYC).", "r²SCAN single point with band energies (16 atoms, 324 k-points, bands at 78 k-points, spin-polarised): 28 s on 16 vCPUs (AMD EPYC).", "Together these used 5.7 vCPU-hours."]}}